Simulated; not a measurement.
{"formula": "MgMnSe2", "space_group": "R-3m", "property": "altermagnetism and spin splitting", "method": {"name": "r²SCAN", "program": "dft", "known_error": "Its classing of a given order agreed with a second analysis for all 137 antiferromagnets in our tests, so it is as sure as the calculated order and structure."}, "notes": ["These values belong to the calculated collinear order, which may well not be the real one, and another order would have others.", "The remaining notes are on the crystal's structure and ground state.", "r²SCAN can choose the wrong magnetic order, or give one to a crystal that really has none."], "caution": "The crystal's structure or ground state is in some doubt; see the notes after the results.", "structure": {"cell": {"a": 3.865, "c": 18.921}, "sites": [["Mg", "3a", 0, 0, 0], ["Mn", "3b", 0, 0, 0.5], ["Se", "6c", 0, 0, 0.2495]], "relaxed_in": "r²SCAN", "starting_structure": "a calculated one from the Alexandria database"}, "values": {"is_altermagnet": false, "largest_spin_moment_within_a_sphere_μB": 4.45}, "ground_state": {"method": "r²SCAN", "program": "dft", "energy_above_hull_meV_per_atom": 37, "magnetic_order": "antiferromagnetic"}, "notes_on_the_results": {"notes": ["In the calculated order, spins are opposed in 2/3 of the Mn–Mn pairs at 3.87 Å. The real crystal's pattern can be another.", "It isn't an altermagnet, since a translation takes one spin's atoms to the other's, which makes the two spins' bands the same at every k-point. None of the orders that were searched is one.", "The remaining notes are on the crystal's structure and ground state.", "Another structure of this formula, one built by analogy with a form of MgZnSe₂, in space group Pna2_1, lies 31 meV per atom below the crystal.", "A non-collinear magnetic order, of which none was calculated, is likely to be lower.", "Without a U, the gap in r²SCAN of a compound with moments on an open d shell can be several times too narrow."]}}